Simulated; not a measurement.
{"formula": "NaTiIO6", "space_group": "P-31c", "property": "spin–orbit splittings at the band edges", "method": {"name": "r²SCAN with spin–orbit coupling", "program": "dft", "known_error": "In our tests on 11 semiconductors with no atom heavier than tellurium, r²SCAN's split-off energies were typically 5% under the measured ones (in Carrier and Wei, arXiv:cond-mat/0403409), while its gaps are usually too narrow, and its spin splittings have had only one test against measurement (Sakano et al., arXiv:1205.3005)."}, "notes": ["The bands, and so the gap, were made self-consistent with spin–orbit coupling, with no atom moved.", "The crystal has an inversion, which with time reversal keeps every level twofold, so no band's spins are split.", "Coordinates of k are in the reciprocal axes of the conventional cell.", "The remaining notes are on the crystal's structure and ground state.", "The gap in r²SCAN is typically 20 to 30% too narrow, by our tests."], "values": {"r²SCAN_gap_without_the_coupling_eV": 2.65, "r²SCAN_gap_with_the_coupling_eV": 2.65, "valence_top_at": "near k = (0.44, 0, 0.02)", "conduction_bottom_at": "Γ", "valence_spin_splitting_meV": 0, "valence_spin_splitting_coefficient_α_eV_Å": 0, "conduction_spin_splitting_meV": 0, "conduction_spin_splitting_coefficient_α_eV_Å": 0}, "structure": {"cell": {"a": 5.141, "c": 10.165}, "sites": [["Na", "2b", 0, 0, 0], ["Ti", "2c", "1/3", "2/3", 0.25], ["I", "2d", "2/3", "1/3", 0.25], ["O", "12i", 0.0127, 0.3846, 0.646]], "relaxed_in": "r²SCAN", "starting_structure": "a calculated one from the Alexandria database"}, "ground_state": {"method": "r²SCAN", "program": "dft", "energy_above_hull_meV_per_atom": 23, "magnetic_order": "none"}, "notes_on_the_results": {"notes": ["Without the coupling, neither edge is a threefold level that lies clear of the other bands, so no split-off energy is given."]}, "run_times": {"this_property": ["r²SCAN+SOC single point with band energies (18 atoms, 48 k-points, with a search for the band edges over many further k-points): 8 s on 16 vCPUs (AMD EPYC)."]}}